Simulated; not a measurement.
{"series": "Hf(N(CH3)2)(Cp)* (Cp is cyclopentadienyl, C5H5), on the clean faces of conductors", "what_changes": "the face", "about": "These values are gathered from the members' own records, and the series may have further members that aren't given here. A pair of members is compared in the methods that have both. The methods disagree on it if two put it in opposite orders, each by more than any stated margin, and it's otherwise too close to tell if one is within that margin. Signs are counted likewise. A percentage is null where the mean size is within the margin. Agreement between methods doesn't show that they're right.", "quantities": [{"quantity": "the energy of Hf(solid) + 7 CH4(g) + NH3(g) → Hf(N(CH3)2)(Cp)* + 10 H2(g), in eV", "methods_and_checks": ["Plane-wave PAW DFT. rev-vdW-DF2 made the structures and vibrations, from starts that learned potentials proposed, and r²SCAN+rVV10, optB88-vdW and RPBE are single points on those structures. optB88-vdW is close kin to rev-vdW-DF2, so their agreement shows little, and RPBE has no dispersion, so it binds large fragments too weakly. A star marks what is adsorbed. Each fragment is alone in its cell on a clean face, where a film that grows is crowded and rough. Energies are electronic, with no zero-point energy unless they say so. Against 9 binding energies of H, O and small molecules on Ru, Rh and Ir, derived from measurements, the mean absolute error was 0.33 eV (29% of the mean size) in rev-vdW-DF2, 0.49 (43%) in r²SCAN+rVV10, 0.33 (29%) in optB88-vdW and 0.29 (25%) in RPBE. In rev-vdW-DF2, all of them were too strong. RPBE's error is mostly that of NH₃ and two alkanes, which it binds too weakly or not at all. In rev-vdW-DF2, 7 differences between them of over 0.2 eV (0.61 on average) were 25% off, and 100% had the right sign. So rev-vdW-DF2 missed our pass mark (0.2 eV and 25%, with differences under 50% off and 85% right in sign). Trends between faces are barely tested. No measured case had a halogen, a precursor or a large ligand, or was on Mo or a compound. In all 26 whole reactions that were checked against tabulated enthalpies (of metal halides, carbonyls and RuO₄), all four methods put the way from the gaseous precursor to the film too far uphill, by a mean 1.6 to 1.9 eV a molecule (47% to 57% of the mean size). Their spread doesn't show this error, and how it's shared among the steps is unknown."], "members": [{"member": "HfN(100)", "rev-vdW-DF2": 4.66, "r²SCAN+rVV10": 5.15, "optB88-vdW": 4.35, "RPBE": 7.36}, {"member": "HfSi(210)", "rev-vdW-DF2": 4.35, "r²SCAN+rVV10": 5.08, "optB88-vdW": 4.24, "RPBE": 6.92}], "agreement": {"margin": 0.05, "all methods but RPBE": {"on_each_member's_sign": {"agree": 2, "disagree": 0}, "on_each_pair's_order": {"agree": 1, "disagree": 0}}, "all methods": {"on_each_member's_sign": {"agree": 2, "disagree": 0}, "on_each_pair's_order": {"agree": 1, "disagree": 0}}, "r²SCAN+rVV10 against rev-vdW-DF2": {"on_each_member's_sign": {"agree": 2, "disagree": 0}, "on_each_pair's_order": {"agree": 1, "disagree": 0}, "mean_difference": 0.61, "mean_absolute_difference_as_percent_of_the_mean_size": 13.5, "mean_absolute_difference_in_changes_between_members_as_percent_of_their_mean_size": 77.4}, "optB88-vdW against rev-vdW-DF2": {"on_each_member's_sign": {"agree": 2, "disagree": 0}, "on_each_pair's_order": {"agree": 1, "disagree": 0}, "mean_difference": -0.21, "mean_absolute_difference_as_percent_of_the_mean_size": 4.7, "mean_absolute_difference_in_changes_between_members_as_percent_of_their_mean_size": 64.5}, "RPBE against rev-vdW-DF2": {"on_each_member's_sign": {"agree": 2, "disagree": 0}, "on_each_pair's_order": {"agree": 1, "disagree": 0}, "mean_difference": 2.64, "mean_absolute_difference_as_percent_of_the_mean_size": 58.5, "mean_absolute_difference_in_changes_between_members_as_percent_of_their_mean_size": 41.9}}}]}